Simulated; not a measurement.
{"formula": "La3Ir2CuIn3", "space_group": "P-62m", "property": "Mössbauer parameters", "of": {"nucleus": "193Ir"}, "method": {"name": "r²SCAN", "program": "dft", "known_error": "These runs use's own PAW data, which differ from the ground state's."}, "notes": ["Spin–orbit coupling is left out, which can move the gradients at and beside Ir and In. In our tests it moved some heavy elements' by next to nothing, and Bi's in Bi₂Se₃ by over half."], "structure": {"cell": {"a": 7.585, "c": 4.178}, "sites": [["La", "3f", 0.4205, 0, 0], ["Ir", "2d", "1/3", "2/3", 0.5], ["Cu", "1a", 0, 0, 0], ["In", "3g", 0.7588, 0, 0.5]], "relaxed_in": "r²SCAN", "starting_structure": "a guess, made by putting other elements into another crystal's structure, and relaxing or resizing it with learned potentials"}, "values": {"sites": {"Ir": {"isomer_shift_mm_per_s": 1.45, "quadrupole_splitting_mm_per_s": 4.72, "Vzz_1e21_V_per_m2": 30.6, "asymmetry": 0, "Vzz_axis": "along c"}}}, "ground_state": {"method": "r²SCAN", "program": "dft", "energy_above_hull_meV_per_atom": 0, "magnetic_order": "none"}, "notes_on_the_results": {"notes": ["The parameters are for atoms at rest. Velocities are for the γ ray of 73 keV. The splitting has the sign of eQVzz, for the ground level's tabulated quadrupole moment Q of +751 mb (Stone, IAEA, INDC(NDS)-0833, 2021).", "By Löwdin's projections in the DFT code, Ir's d orbitals hold 8.16 electrons, and dxy + dx²−y² − (dxz + dyz)/2 − dz² is −0.01, with z along the axis of Vzz. These counts move charge from anions to cations, so they compare only between sites with like neighbours, and to about 0.03 electron. A positive imbalance makes Vzz more positive, but uneven p orbitals, which aren't counted, often outweigh it.", "The isomer shift is against Ir metal, from the density at the nucleus by a straight line that is fitted to the measured shifts of 7 sites. So few sites make the known error itself unsure, and five of them are complex ions, which we calculated in salts of our own choice."]}, "run_times": {"this_property": ["r²SCAN single point with electric field gradients (9 atoms, 2,420 k-points): 4.0 min on 4 vCPUs (Intel Xeon).", "r²SCAN single point with electric field gradients on a coarser k-mesh as a check (9 atoms, 1,215 k-points): 48 s on 4 vCPUs (Intel Xeon).", "r²SCAN single point (9 atoms, 588 k-points): 36 s on 4 vCPUs (AMD EPYC).", "Together these used 21 vCPU-minutes."]}}